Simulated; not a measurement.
{"formula": "YAu4Al2", "space_group": "Pnma", "property": "electric field gradients and quadrupole couplings", "method": {"name": "r²SCAN", "program": "dft", "known_error": "These runs use's own PAW data, which differ from the ground state's."}, "notes": ["The gradients are for atoms at rest. Vzz is the tensor's principal value of largest size. A coupling is the size of eQVzz/h, for the isotope's tabulated quadrupole moment Q (Stone, IAEA, INDC(NDS)-0833, 2021). A site's number counts its element's sites in the structure's order.", "Spin–orbit coupling is left out, which can move the gradients at and beside Au. In our tests it moved some heavy elements' by next to nothing, and Bi's in Bi₂Se₃ by over half."], "caution": "Some of these results are doubtful; see the notes after them.", "structure": {"cell": {"a": 17.098, "b": 4.461, "c": 6.89}, "sites": [["Y", "4c", 0.1428, 0.25, 0.0257], ["Au", "4c", 0.068, 0.25, 0.4649], ["Au", "4c", 0.3051, 0.25, 0.2476], ["Au", "4c", 0.3147, 0.25, 0.8288], ["Au", "4c", 0.4651, 0.25, 0.3768], ["Al", "4c", 0.2145, 0.25, 0.5431], ["Al", "4c", 0.4653, 0.25, 0.759]], "relaxed_in": "r²SCAN", "starting_structure": "a calculated one from the Alexandria database"}, "values": {"sites": {"Y": {"Vzz_1e21_V_per_m2": 4.65, "asymmetry": 0.56}, "Au1": {"Vzz_1e21_V_per_m2": 4.92, "asymmetry": 0.41, "Vzz_axis": "along b", "isotope": "197Au", "quadrupole_coupling_size_MHz": 65.0, "highest_NQR_line_MHz": 33.4}, "Au2": {"Vzz_1e21_V_per_m2": -13.0, "asymmetry": 0.41, "Vzz_axis": "at 59° to its shortest bond (to Al)", "isotope": "197Au", "quadrupole_coupling_size_MHz": 172, "highest_NQR_line_MHz": 88.2}, "Au3": {"Vzz_1e21_V_per_m2": -10.8, "asymmetry": 0.29, "Vzz_axis": "at 76° to its shortest bond (to Al)", "isotope": "197Au", "quadrupole_coupling_size_MHz": 143, "highest_NQR_line_MHz": 72.7}, "Au4": {"Vzz_1e21_V_per_m2": -5.23, "asymmetry": 0.9, "Vzz_axis": "along a", "isotope": "197Au", "quadrupole_coupling_size_MHz": 69.2, "highest_NQR_line_MHz": 39.0}, "Al1": {"Vzz_1e21_V_per_m2": -0.52, "asymmetry": 0.93, "isotope": "27Al", "quadrupole_coupling_size_MHz": 1.85, "highest_NQR_line_MHz": 0.494}, "Al2": {"Vzz_1e21_V_per_m2": 0.83, "asymmetry": 0.95, "isotope": "27Al", "quadrupole_coupling_size_MHz": 2.94, "highest_NQR_line_MHz": 0.784}}}, "ground_state": {"method": "r²SCAN", "program": "dft", "energy_above_hull_meV_per_atom": 41, "magnetic_order": "none"}, "notes_on_the_results": {"notes": ["At Au1, a coarser mesh of k-points changes the gradient by 11%.", "At Au3, a coarser mesh of k-points changes the gradient by 5%.", "At Au4, a coarser mesh of k-points changes the gradient by 10%.", "By Löwdin's projections in the DFT code, Au2's d orbitals hold 9.62 electrons, and dxy + dx²−y² − (dxz + dyz)/2 − dz² is +0.02, with z along the axis of Vzz; Au3's d orbitals hold 9.61 electrons, and dxy + dx²−y² − (dxz + dyz)/2 − dz² is +0.02, with z along the axis of Vzz; Au4's d orbitals hold 9.63 electrons, and dxy + dx²−y² − (dxz + dyz)/2 − dz² is −0.01, with z along the axis of Vzz. These counts move charge from anions to cations, so they compare only between sites with like neighbours, and to about 0.03 electron. A positive imbalance makes Vzz more positive, but uneven p orbitals, which aren't counted, often outweigh it.", "The gradient at Au1, Au2, Au3 and Au4 is less sure than the known error says. Those of linear gold(I) were 11 to 38% too small, and those of square-planar gold(III) up to 1.9 mm/s off, most of all where the measured one is near zero.", "At Y, Al1 and Al2, a coarser mesh of k-points may change the gradient by up to a quarter, or by 0.04 × 10²¹ V/m² where it is small.", "Where the asymmetry is near 1, Vzz's sign and axis say little."]}, "run_times": {"this_property": ["r²SCAN single point with electric field gradients (28 atoms, 192 k-points): 4.3 min on 4 vCPUs (Intel Xeon).", "r²SCAN single point with electric field gradients on a coarser k-mesh as a check (28 atoms, 100 k-points): 2.0 min on 4 vCPUs (Intel Xeon).", "r²SCAN single point (28 atoms, 160 k-points): 83 s on 16 vCPUs (Intel Xeon).", "Together these used 47 vCPU-minutes."]}}